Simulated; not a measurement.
{"formula": "Sb3AsTe6", "space_group": "P2_1/m", "property": "electric field gradients and quadrupole couplings", "method": {"name": "r²SCAN+rVV10", "program": "dft", "known_error": "In our tests on 74 crystals, 83 quadrupole couplings of various elements lay typically 10% from the measured ones, and within 25% four times in five, though small ones can be far off."}, "notes": ["The gradients are for atoms at rest. Vzz is the tensor's principal value of largest size. A coupling is the size of eQVzz/h, for the isotope's tabulated quadrupole moment Q (Stone, IAEA, INDC(NDS)-0833, 2021). A site's number counts its element's sites in the structure's order.", "Spin–orbit coupling is left out, which can move the gradients at and beside Sb and Te. In our tests it moved some heavy elements' by next to nothing, and Bi's in Bi₂Se₃ by over half.", "The remaining notes are on the crystal's structure and ground state.", "Without spin–orbit coupling, a narrow gap in r²SCAN+rVV10 of a compound of Sb, Te, Hg or Tl can be too wide as well as too narrow."], "caution": "Some of these results are doubtful; see the notes after them.", "values": {"sites": {"Sb1": {"Vzz_1e21_V_per_m2": -13.6, "asymmetry": 0.0, "isotope": "121Sb", "quadrupole_coupling_size_MHz": 179, "highest_NQR_line_MHz": 53.6}, "Sb2": {"Vzz_1e21_V_per_m2": -4.83, "asymmetry": 0.94, "isotope": "121Sb", "quadrupole_coupling_size_MHz": 63.5, "highest_NQR_line_MHz": 17.0}, "Sb3": {"Vzz_1e21_V_per_m2": 3.36, "asymmetry": 0.87, "isotope": "121Sb", "quadrupole_coupling_size_MHz": 44.1, "highest_NQR_line_MHz": 11.9}, "As": {"Vzz_1e21_V_per_m2": -7.94, "asymmetry": 0.33, "Vzz_axis": "at 43° to its shortest bond (to Te)", "isotope": "75As", "quadrupole_coupling_size_MHz": 59.7, "highest_NQR_line_MHz": 30.4}, "Te1": {"Vzz_1e21_V_per_m2": -48.8, "asymmetry": 0.47}, "Te2": {"Vzz_1e21_V_per_m2": 28.9, "asymmetry": 0.26}, "Te3": {"Vzz_1e21_V_per_m2": -13.1, "asymmetry": 0.72}, "Te4": {"Vzz_1e21_V_per_m2": 13.1, "asymmetry": 0.78}, "Te5": {"Vzz_1e21_V_per_m2": 35.7, "asymmetry": 0.29}, "Te6": {"Vzz_1e21_V_per_m2": -28.9, "asymmetry": 0.38}}}, "structure": {"cell": {"a": 13.157, "b": 4.196, "c": 13.163, "beta": 112.34}, "sites": [["Sb", "2e", 0.0626, 0.25, 0.3101], ["Sb", "2e", 0.4157, 0.25, 0.8566], ["Sb", "2e", 0.6474, 0.25, 0.5666], ["As", "2e", 0.8007, 0.25, 0.0378], ["Te", "2e", 0.0518, 0.25, 0.9119], ["Te", "2e", 0.249, 0.25, 0.2529], ["Te", "2e", 0.399, 0.25, 0.0683], ["Te", "2e", 0.4418, 0.25, 0.6136], ["Te", "2e", 0.768, 0.25, 0.2225], ["Te", "2e", 0.8678, 0.25, 0.5258]], "relaxed_in": "r²SCAN+rVV10", "starting_structure": "a calculated one from the Alexandria database"}, "ground_state": {"method": "r²SCAN+rVV10", "program": "dft", "energy_above_hull_meV_per_atom": 42, "magnetic_order": "none"}, "notes_on_the_results": {"notes": ["By Löwdin's projections, As's p orbital along the axis of Vzz holds 1.10 electrons, and the two across it 0.98 each on average. These counts move charge from anions to cations, so they compare only between sites with like neighbours, and to about 0.03 electron. In our tests an imbalance of under 0.2 electron followed the gradient poorly.", "Where the asymmetry is near 1, Vzz's sign and axis say little.", "The remaining notes are on the crystal's structure and ground state.", "The ground state's band edges weren't searched for again with spin–orbit coupling, so its gap with that may be too wide."]}, "run_times": {"this_property": ["r²SCAN+rVV10 single point with electric field gradients (20 atoms, 56 k-points): 27 s on 16 vCPUs (AMD EPYC).", "r²SCAN+rVV10 single point (20 atoms, 56 k-points): 33 s on 16 vCPUs (AMD EPYC).", "Together these used 16 vCPU-minutes."]}}